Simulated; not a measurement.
{"formula": "CuAmOS", "space_group": "P4/nmm", "property": "magnetic ground state among collinear orders", "method": {"name": "r²SCAN", "program": "dft", "known_error": "On compounds of Ce, Yb and the actinides in our tests, it told rightly whether a magnet has a net moment or is an antiferromagnet in 29 of 41, and gave moments to 30 of 43 that have no magnetic order."}, "notes": ["The moments are spins alone, and a site's is that within a sphere whose radius is about 0.4 of its atom's shortest bond.", "The values with spin–orbit coupling rest on a further run, with no atom moved and the spins started along c. All the others leave it out.", "The polarisation is averaged over about 0.1 eV.", "Nearly all the compounds of Am from which the hull is built are copies of like elements' compounds, so a missing competing phase is likelier than usual.", "A partly filled 5f shell has several states in r²SCAN, and a calculation can end in one that is up to 0.1 eV per atom above the lowest, with another gap and another ranking of the magnetic orders. In our tests against measurement, r²SCAN bound trivalent americium too weakly, by about 0.8 eV for each Am atom, and tetravalent by 0.4. So it can make americium divalent where it really isn't.", "The moments on americium are the spins alone, without the orbital moment. In trivalent americium, the usual kind, the orbital moment cancels the spin, so americium may really have no moment.", "r²SCAN can give a metal moments that are too large, or that the real one lacks, and can choose the wrong order."], "caution": "Some of these results are doubtful; see the notes after them.", "values": {"magnetic_order": "ferromagnetic", "kind_of_order_is_decided_in_this_method": true, "net_moment_μB_per_formula_unit": 6.0, "magnetisation_T": 1.1, "site_moments_μB": {"Cu": -0.03, "Am": 5.42, "O": -0.07}, "spin_polarisation_at_fermi_level_percent": 100, "whole_band_gap_of_the_insulating_spin_eV": 2.14, "with_spin_orbit": {"sizes_of_spin_moments_μB": {"Am": 5.22}, "net_spin_moment_μB_per_formula_unit": 5.84}, "without_it_on_the_same_k_points": {"sizes_of_spin_moments_μB": {"Am": 5.42}, "net_spin_moment_μB_per_formula_unit": 6.0}, "list_of_orders": [{"order": "parallel spins", "energy_meV_per_magnetic_atom": 0}, {"order": "spins opposed in none of the Am–Am pairs at 3.71 Å, none at 3.87 Å and all at 6.56 Å", "energy_meV_per_magnetic_atom": 7.2}, {"order": "spins opposed in all of the Am–Am pairs at 3.71 Å, none at 3.87 Å and none at 6.56 Å", "energy_meV_per_magnetic_atom": 12.5}, {"order": "spins opposed in all of the Am–Am pairs at 3.71 Å, none at 3.87 Å and all at 6.56 Å", "energy_meV_per_magnetic_atom": 14.8}]}, "structure": {"origin_choice": 2, "cell": {"a": 3.868, "c": 8.476}, "sites": [["Cu", "2a", 0.75, 0.25, 0], ["Am", "2c", 0.25, 0.25, 0.3519], ["O", "2b", 0.75, 0.25, 0.5], ["S", "2c", 0.25, 0.25, 0.8349]], "relaxed_in": "r²SCAN", "starting_structure": "a guess, made by putting other elements into another crystal's structure, with its cell estimated from like compounds, by learned potentials and a fit to DFT's volumes"}, "ground_state": {"method": "r²SCAN", "program": "dft", "energy_above_hull_meV_per_atom": 2}, "notes_on_the_results": {"notes": ["By their coarse meshes of k-points, the list's energies can be several meV off.", "This is the lowest state found from seven collinear starts. The list's distances and energies, per Am, are from rougher runs with fewer k-points, on the structure relaxed from parallel spins. With the full k-points, and relaxed only where that promised a gain, the best other state lies 6.7 meV per Am higher. The list leaves out further states, from +15.1 up.", "It is a half-metal, with its gap in the minority spin. r²SCAN puts the filled 5f levels of americium too high and the empty ones too low, which can close a gap, and then makes its magnetic order and spin polarisation unreliable.", "Spin–orbit coupling takes the ground state's density of states at the Fermi level from 0.41 to 0.63 per eV per atom. So large a change may come from a sharp peak, and is then unreliable."]}}